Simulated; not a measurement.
{"formula": "CaY2CuAu2In3", "space_group": "Amm2", "property": "Bader charges", "method": {"name": "r²SCAN, with Bader's analysis of the density", "program": "our DFT code", "known_error": "In our tests on over 100 crystals, our DFT code's and VASP's mean charges of an element differed by 0.01 e in the median, and by about 0.3 e at most, in perchlorates, where our DFT code's match a calculation with all the electrons."}, "notes": ["A Bader charge is not an oxidation state: in a salt it's usually smaller, and in an alloy it also counts how the atoms share the space.", "Our own script averages the atoms' charges, and gives any maximum of the density on a bond between two like atoms of a non-metal or metalloid to those atoms.", "Electrons between the atoms, as in an electride, count as an atom's unless the density has a maximum there.", "The values leave out spin–orbit coupling."], "structure": {"cell": {"a": 3.859, "b": 13.384, "c": 7.759}, "sites": [["Ca", "2a", 0, 0, 0], ["Y", "4d", 0, 0.2038, 0.3882], ["Cu", "2a", 0, 0, 0.5868], ["Au", "4e", 0.5, 0.1695, 0.0942], ["In", "2b", 0.5, 0, 0.3429], ["In", "4e", 0.5, 0.1222, 0.717]], "relaxed_in": "r²SCAN", "starting_structure": "a calculated one from the Open Quantum Materials Database"}, "values": {"mean_charges_e": {"Ca": 1.38, "Y": 1.71, "Cu": -0.74, "Au": -1.66, "In": -0.25}, "mean_basin_volumes_Å3": {"Ca": 13.6, "Y": 16.1, "Cu": 18.4, "Au": 30.4, "In": 25.1}}, "ground_state": {"method": "r²SCAN", "program": "our DFT code", "energy_above_hull_meV_per_atom": 0, "magnetic_order": "none"}, "run_times": {"this_property": ["Our DFT code, r²SCAN single point with Bader charges (9 atoms, 480 k-points): 54 s on 4 vCPUs (AMD EPYC)."]}}